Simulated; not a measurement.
{"formula": "CaFe2Sb2(PO4)6", "space_group": "R-3", "property": "magnetic ground state among collinear orders", "method": {"name": "r²SCAN+U (U = 2.5 eV on Fe)", "program": "dft", "known_error": "On oxides and halides with a U in our tests, it told rightly whether a magnet has a net moment or is an antiferromagnet in 158 of 184, missed measured ordered moments by 0.3 μB on average, and gave an order to 10 of 11 that really have none. Its competing phases and elements may have used one too. Put on one zero, their energies agreed within 0.13 meV per atom in nine of ten, but about one magnetic run in fifty ended in another state."}, "notes": ["The moments are spins alone, and a site's is that within a sphere whose radius is about 0.4 of its atom's shortest bond.", "A label such as O1 counts that element's sites, in the structure's order.", "The values with spin–orbit coupling rest on a further run, with no atom moved and the spins started along c. All the others leave it out.", "In our tests on oxides, the gap in r²SCAN with a U missed measured ones by 0.5 eV on average, and was about as often too wide as too narrow."], "caution": "Some of these results are doubtful; see the notes after them.", "values": {"magnetic_order": "antiferromagnetic", "kind_of_order_is_decided_in_this_method": true, "net_moment_μB_per_formula_unit": 0.0, "site_moments_μB": {"Fe": [4.05, -4.05], "O1": [0.08, -0.08], "O2": [0.05, -0.05]}, "with_spin_orbit": {"sizes_of_spin_moments_μB": {"Fe": 4.05}}, "without_it_on_the_same_k_points": {"sizes_of_spin_moments_μB": {"Fe": 4.05}}, "list_of_orders": [{"order": "spins opposed in all of the Fe–Fe pairs at 4.86 Å and none at 6.59 Å", "energy_meV_per_magnetic_atom": -0.6}, {"order": "the ground state's order (spins opposed in all of the Fe–Fe pairs at 4.86 Å and all at 6.59 Å)", "energy_meV_per_magnetic_atom": -0.6}, {"order": "spins opposed in 2/3 of the Fe–Fe pairs at 4.86 Å and none at 6.59 Å", "energy_meV_per_magnetic_atom": -0.5}, {"order": "spins opposed in 2/3 of the Fe–Fe pairs at 4.86 Å and all at 6.59 Å", "energy_meV_per_magnetic_atom": -0.5}, {"order": "parallel spins", "energy_meV_per_magnetic_atom": 0}]}, "structure": {"cell": {"a": 8.283, "c": 22.412}, "sites": [["Ca", "3a", 0, 0, 0], ["Fe", "6c", 0, 0, 0.147], ["Sb", "6c", 0, 0, 0.351], ["P", "18f", 0.0028, 0.2924, 0.7498], ["O", "18f", 0.0087, 0.8055, 0.1928], ["O", "18f", 0.0337, 0.1985, 0.0843], ["O", "18f", 0.0828, 0.2255, 0.6978], ["O", "18f", 0.0873, 0.2219, 0.4008]], "relaxed_in": "r²SCAN+U (U = 2.5 eV on Fe)", "starting_structure": "a calculated one from the Materials Project"}, "ground_state": {"method": "r²SCAN+U", "program": "dft", "energy_above_hull_meV_per_atom": 0}, "notes_on_the_results": {"notes": ["By their coarse meshes of k-points, the list's energies can be several meV off.", "The lowest orders that were compared lie within 1 meV per magnetic atom of each other, so in this method the crystal would order only below about 10 K, if at all, unless other pairs of spins couple more strongly.", "Spins are opposed in all of the Fe–Fe pairs at 4.86 Å and in all at 6.59 Å. The spins form alternating (012) layers, 2.5 to 3.6 Å apart.", "This is the lowest state found from nine collinear starts. The list's distances and energies, per Fe, are from rougher runs with fewer k-points, on the structure relaxed from parallel spins. With the full k-points, and relaxed only where that promised a gain, this state lies 0.6 meV per Fe below parallel spins. Relaxing this order promised next to no gain, so its structure is the one to which the parallel start relaxed. The order that is lowest in the list has no final run to set against this one, so the pattern of the opposed spins is in doubt. The list leaves out further states, from −0.3 up."]}}